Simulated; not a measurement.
{"formula": "Nb3In", "space_group": "P4/mmm", "property": "orbital make-up of the electronic states", "method": {"name": "r²SCAN, with Löwdin's projections of the states", "program": "our DFT code", "known_error": "In our tests on 61 crystals, our DFT code and VASP agreed within 0.05 eV on a centre and 1 point on a share nine times in ten, but another choice of orbitals often changes a share by 10 to 60% of itself, and typically moves a centre by 0.1 eV, or by 0.3 for an early metal's d and 0.7 for a metal's p."}, "notes": ["Our DFT code projects the states on free atoms' orbitals, made orthogonal by Löwdin's method, and our own script averages over energy, so counts and shares are approximate.", "A shell's centre is the mean energy of the middle 80% of its filled states, over all its element's atoms, and its marks are the means around their 10% and 90% points. Its count includes its share of the bonds, so a formally empty shell has one too.", "Energies are from the Fermi level, and states are counted down to −17 eV. A shell may have gaps between its marks, so its centre is a mean and needn't be a level. Weight in a distant band can pull a mark far out, and the centre too.", "Densities of states are of both spins, and are converged to about 5%, except beside narrow peaks and in dips. Those at the Fermi level are averaged over about 0.1 eV, so beside a steep edge they take in its tail.", "The rest of the states lies in shells that aren't named, such as most elements' outer s, or in no orbital, as between the atoms. Most metals' empty p shells aren't projected on, so their neighbours' counts and shares take in part of that weight.", "These states are calculated without spin–orbit coupling, which would split In 5p."], "caution": "The crystal's structure or ground state is in some doubt; see the notes after the results.", "structure": {"cell": {"a": 4.524, "c": 3.645}, "sites": [["Nb", "1a", 0, 0, 0], ["Nb", "2e", 0, 0.5, 0.5], ["In", "1c", 0.5, 0.5, 0]], "relaxed_in": "r²SCAN", "starting_structure": "a calculated one from the Alexandria database"}, "values": {"filled_shells": {"Nb 4d": {"electrons_per_atom": 4.2, "centre_eV": -1.82, "lower_mark_eV": -3.9, "upper_mark_eV": -0.5}, "In 5s": {"electrons_per_atom": 1.0, "centre_eV": -6.62, "lower_mark_eV": -7.7, "upper_mark_eV": -4.3}, "In 5p": {"electrons_per_atom": 2.4, "centre_eV": -2.62, "lower_mark_eV": -4.7, "upper_mark_eV": -0.6}}, "states_at_the_fermi_level_per_eV_per_atom": 0.58, "mean_states_per_eV_per_atom_in_ranges_from_the_fermi_level": {"−1.5 to 0 eV": 1.07, "−0.3 to 0 eV": 0.61, "0 to 0.3 eV": 0.72, "0 to 1.5 eV": 0.7}, "shares_at_the_fermi_level_percent": {"Nb 4d": 82, "In 5p": 10, "the rest": 8}, "states_at_the_fermi_level_per_eV_per_atom_of_its_element": {"Nb 4d": 0.63, "In 5s": 0.011, "In 5p": 0.22}}, "ground_state": {"method": "r²SCAN", "program": "our DFT code", "energy_above_hull_meV_per_atom": 25, "magnetic_order": "none"}, "notes_on_the_results": {"notes": ["Within 1.5 eV of the Fermi level the density of states, per eV and atom and averaged over about 0.1 eV, is highest (1.64) at −1.35 eV. It stays above half of that from −2.43 to −0.28 eV, which reaches beyond those 1.5 eV. Within 1.5 eV of the Fermi level it is lowest (0.51) at +0.65 eV.", "The remaining notes are on the crystal's structure and ground state.", "The crystal lies 25 meV per atom above another structure of this formula, one from Alexandria in space group P4/mmm too but with its atoms arranged differently."]}, "run_times": {"this_property": ["Our DFT code, r²SCAN single point with density of states (4 atoms, 640 k-points, 4,050-point k-mesh for the density of states): 36 s on 4 vCPUs (Intel Xeon)."]}}